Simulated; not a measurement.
{"step": "Ir(cyclo[CH2CHCHCHCHCH])(EtCp)* → Ir(EtCp)* + cyclo[CH2CHCHCHCHCH]*", "abbreviations": {"EtCp": "ethylcyclopentadienyl, C7H9"}, "face": "Ir(211)", "about": "Part of a network of reactions for the thermal atomic layer deposition of Ir on itself. The slab was cut from the crystal at rev-vdW-DF2's lattice (a = 3.859 Å), and is 8.5 Å thick, with its lowest 50% of atoms held. It has (111) terraces three atoms wide, between (100) steps. In rev-vdW-DF2's tests of this slab with Cl, CO and an adatom, a finer k-mesh than the energies' moved an energy of adsorption by up to 0.008 eV (0.4%), a wider cell (where the site was the same) by 0.009 eV (0.5%), and more held layers by 0.02 eV (1.2%), where the percentages are of those energies' mean size.", "method": "Plane-wave PAW DFT in our DFT code. rev-vdW-DF2 made the structures and vibrations, from starts that learned potentials proposed, and r²SCAN+rVV10, optB88-vdW and RPBE are single points on those structures. optB88-vdW is close kin to rev-vdW-DF2, so their agreement shows little, and RPBE has no dispersion, so it binds large fragments too weakly. A star marks what is adsorbed. Each fragment is alone in its cell on a clean face, where a film that grows is crowded and rough. Energies are electronic, with no zero-point energy unless they say so. The slab is Ir120, with its lowest 60 atoms held, in a cell of 1.82 nm² by 25 Å, with a dipole correction. Its k-mesh is 2×2 shifted for structures and 2×2 shifted for energies, which are extrapolated from a Gaussian smearing of 0.2 eV. Each energy had a search for lower electronic states. rev-vdW-DF2's also tested for a magnet, and the other methods have spin only where it found one. Wavenumbers are with the slab held still, so by the reduced mass the stretch of a bond to one of its atoms is too low, by up to about half where that atom is much the lighter. Reactants and products are each at their lowest found, and apart, from runs that aren't among those timed here. Atoms count as bonded within 1.22 times the sum of their covalent radii plus 0.1 Å, and hollows of different stacking aren't told apart.", "search": "The learned potential PET-MAD began 32 scans, and refined the lowest, which it also tried at 24 other places. Another learned potential climbed from 32 copies of the lowest tops. DFT tried 2 of the lowest paths, and a lower one may exist. Moves between sites and conformers are taken to be faster than the step. One calculator jumped between all these structures, which is the likely cause of any warning on its trajectory's energy.", "known_errors": ["Against 15 barriers of small molecules on Ru, Rh, Ir and NiAl, derived from measurements (three are those of functionals that match molecular beams, one of them RPBE), the mean absolute error was 0.41 eV (46% of the mean size) in rev-vdW-DF2, 0.50 (55%) in r²SCAN+rVV10, 0.35 (39%) in optB88-vdW and 0.16 (18%) in RPBE. On average rev-vdW-DF2 put the 7 from the gas 0.56 eV (77%) too low, the 5 splittings on the surface 0.29 eV (31%) too low and the 3 recombinations 0.28 eV (22%) too high. In rev-vdW-DF2, 29 differences between them of over 0.2 eV (0.87 on average) were 58% off, and 86% had the right sign. So rev-vdW-DF2 missed our pass mark (0.2 eV and 25%, with differences under 50% off and 85% right in sign). RPBE met it. Trends between faces are barely tested. No measured case had a halogen, a precursor or a large ligand, or was on Mo or a silicide.", "In all 26 whole reactions that were checked against tabulated enthalpies (of metal halides, carbonyls and RuO₄), all four methods put the way from the gaseous precursor to the film too far uphill, by a mean 1.6 to 1.9 eV a molecule (47% to 57% of the mean size). Their spread doesn't show this error, and how it's shared among the steps is unknown.", "A random 162 steps were searched again on PET-MAD alone, about three times as hard and from another seed. In rev-vdW-DF2 its top was over 0.1 eV lower (about 14% of a typical barrier) in 24, and that much higher in 11. Only 10 of the lower ones were converged saddles that lead to the products, and those were at most 0.5 eV lower.", "As a test of the program alone, VASP made r²SCAN+rVV10 single points on the same structures for 1099 steps of smaller fragments without spin. Its barriers differed from our DFT code's by a mean 0.004 eV (0.6% of their mean size), and by at most 0.03."], "outcome": "The top is a saddle that was converged on DFT's forces, with a negative curvature along its mode. DFT relaxations from its two sides gave the structures before and after it. Those could stop at 0.05 eV/Å, so either may be a shelf and no true minimum. The Ir–C distance is already 2.71 Å in the minimum before this saddle, which is past what counts as a bond. ", "reaction_energy_eV": {"rev-vdW-DF2": -0.75, "r²SCAN+rVV10": -0.8, "optB88-vdW": -0.74, "RPBE": -0.86, "range": "0.12 eV, 15% of their mean size (0.06 eV without RPBE)", "signs": "agree"}, "in_rev-vdW-DF2": {"apart": {"Ir(cyclo[CH2CHCHCHCHCH])(EtCp)*": "Ir to 5 Ir; C to 1 Ir (×8)", "Ir(EtCp)*": "Ir to 5 Ir; C to 1 Ir (×4)", "cyclo[CH2CHCHCHCHCH]*": "C to 1 Ir (×5)"}, "along_the_path": {"before": {"eV_against_the_top_on_the_structures_mesh": -0.33, "parting_Ir1–C22_Å": 2.71, "bonded": "Ir to 5 Ir; C to 1 Ir (×9)"}, "top": {"eV_against_the_top_on_the_structures_mesh": 0.0, "parting_Ir1–C22_Å": 3.23, "bonded": "Ir to 5 Ir; C to 1 Ir (×8)"}, "after": {"eV_against_the_top_on_the_structures_mesh": -0.56, "parting_Ir1–C22_Å": 4.2, "bonded": "Ir to 5 Ir; C to 1 Ir (×9)"}}, "at_the_top": {"bonds_to_the_slab_Å": {"Ir1–Ir(s)": [2.53, 2.55, 2.62, 2.67, 2.69], "C9–Ir(s)": [2.21], "C10–Ir(s)": [2.21], "C12–Ir(s)": [2.23], "C16–Ir(s)": [2.26], "C18–Ir(s)": [2.19], "C20–Ir(s)": [2.14], "C27–Ir(s)": [2.15], "C29–Ir(s)": [2.19]}, "own_bonds_Å": {"C2–C6": 1.52, "C6–C9": 1.51, "C9–C10": 1.5, "C10–C12": 1.44, "Ir1–C14": 2.08, "C12–C14": 1.49, "C9–C16": 1.44, "C14–C16": 1.48, "C18–C20": 1.44, "C20–C22": 1.44, "C22–C24": 1.51, "C24–C27": 1.5, "C18–C29": 1.47, "C27–C29": 1.44}, "bader_charge_e": -0.13, "bader_charges_e": {"Ir1": 0.1, "C2": 0.02, "C6": 0.06, "C9": -0.06, "C10": -0.09, "C12": -0.09, "C14": -0.13, "C16": -0.1, "C18": -0.08, "C20": -0.1, "C22": -0.06, "C24": 0.06, "C27": -0.09, "C29": -0.08}, "work_function_eV": {"clean": 5.53, "with_it": 4.31}, "d_band_centre_of_the_bonded_atoms_when_clean_eV": -2.06, "largest_move_of_a_slab_atom_Å": 0.19, "wavenumbers_cm-1": "107i 69 98 105 110 116 121 128 148 165 178 186 239 258 289 309 351 372 396 405 449 484 527 547 570 593 612 632 750 753 760 785 789 806 808 831 837 849 870 873 891 901 922 927 948 953 968 984 1027 1029 1055 1064 1099 1111 1118 1136 1181 1235 1242 1257 1265 1289 1312 1324 1344 1354 1363 1379 1380 1387 1417 1420 1434 1440 2802 2882 2897 2915 2943 2978 2999 3008 3037 3041 3056 3077 3082 3095 3107 3111", "structure_Å": "Ir1 0.00 0.00 0.70; C2 -4.56 2.11 3.14; H3 -5.57 2.41 3.45; H4 -4.22 2.83 2.38; H5 -3.90 2.21 4.02; C6 -4.56 0.69 2.60; H7 -4.89 -0.01 3.40; H8 -5.30 0.60 1.78; C9 -3.22 0.18 2.10; C10 -2.97 -1.30 2.04; H11 -3.78 -2.01 2.22; C12 -1.59 -1.55 2.36; H13 -1.21 -2.48 2.78; C14 -0.91 -0.24 2.55; H15 -0.16 -0.14 3.34; C16 -1.95 0.80 2.39; H17 -1.85 1.80 2.81; C18 5.07 1.82 2.01; H19 5.88 2.52 2.25; C20 3.70 2.24 2.16; H21 3.46 3.25 2.52; C22 2.66 1.26 2.05; H23 1.64 1.63 2.17; C24 2.96 -0.12 2.57; H25 2.92 -0.05 3.68; H26 2.20 -0.85 2.27; C27 4.34 -0.59 2.18; H28 4.63 -1.56 2.58; C29 5.38 0.38 1.98; H30 6.42 0.09 2.14; Ir(s) -0.16 1.44 -1.40; Ir(s) 0.41 -1.35 -1.40; Ir(s) 2.23 0.47 -0.58; Ir(s) -2.46 0.96 0.19; Ir(s) -1.90 -1.80 0.17; Ir(s) 4.17 2.28 0.08; Ir(s) 4.74 -0.47 0.07"}}, "notes": ["Whatever has over nine atoms other than H is in a wider cell than the rest. Each energy is taken against its own cell's clean slab."], "doubts": ["Some of these results are doubtful; see the notes after them."], "notes_on_the_results": {"doubts": ["Ir(cyclo[CH2CHCHCHCHCH])(EtCp)* has a ring that lies on the slab, and holds its Ir by only one carbon, so it's well on the way to splitting.", "Ir(EtCp)* has a ring that lies on the slab, and holds its Ir by only one carbon, so it's well on the way to splitting."]}, "run_times": ["a search for a fragment's poses with the learned potential PET-MAD (150 atoms): 2,927 s on 16 vCPUs (Intel Xeon).", "a search for a step's saddles with the learned potential PET-MAD (150 atoms): 2,231 s on 16 vCPUs (AMD EPYC).", "rev-vdW-DF2 search for a saddle and its ends in our DFT code, with the learned potential PET-MAD choosing the steps, 3 runs (150 atoms): 720 to 4,412 s each on 16 vCPUs (AMD EPYC, Intel Xeon).", "rev-vdW-DF2 relaxation of a slab in our DFT code (120 atoms): 117 s on 16 vCPUs (AMD EPYC).", "rev-vdW-DF2 single point on a slab in our DFT code, with a search for lower electronic states, 3 runs (120 to 150 atoms): 74 to 692 s each on 16 vCPUs (AMD EPYC).", "r²SCAN+rVV10 single point on a slab in our DFT code, with a search for lower electronic states, 2 runs (120 to 150 atoms): 294 to 566 s each on 16 vCPUs (AMD EPYC, Intel Xeon).", "optB88-vdW single point on a slab in our DFT code, with a search for lower electronic states, 2 runs (120 to 150 atoms): 100 to 106 s each on 16 vCPUs (AMD EPYC).", "RPBE single point on a slab in our DFT code, with a search for lower electronic states, 2 runs (120 to 150 atoms): 60 to 81 s each on 16 vCPUs (AMD EPYC).", "searches for saddles and their ends with a learned potential, and not DFT (150 atoms): 27 s on one shared H100.", "rev-vdW-DF2 force constants of an adsorbate by finite differences in our DFT code, 5 runs (150 atoms): 1,510 to 6,097 s each on 16 vCPUs (AMD EPYC, Intel Xeon)."]}